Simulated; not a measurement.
{"formula": "C14H14F3NO2", "space_group": "P-1", "property": "orbital make-up of the electronic states", "method": {"name": "r²SCAN+rVV10, with Löwdin's projections of the states", "program": "our DFT code", "known_error": "In our tests on 61 crystals, our DFT code and VASP agreed within 0.05 eV on a centre and 1 point on a share nine times in ten, but another choice of orbitals often changes a share by 10 to 60% of itself, and typically moves a centre by 0.1 eV, or by 0.3 for an early metal's d and 0.7 for a metal's p."}, "notes": ["Our DFT code projects the states on free atoms' orbitals, made orthogonal by Löwdin's method, and our own script averages over energy, so counts and shares are approximate.", "A shell's centre is the mean energy of the middle 80% of its filled states, over all its element's atoms, and its marks are the means around their 10% and 90% points. Its count includes its share of the bonds, so a formally empty shell has one too.", "Energies are from the valence-band top, and states are counted down to −12 eV. A shell may have gaps between its marks, so its centre is a mean and needn't be a level. Weight in a distant band can pull a mark far out, and the centre too.", "The shares of the highest filled and the lowest empty state are means over any states that are degenerate with them. Those within 0.3 eV can differ, since a flatter band nearby can outweigh that state.", "The rest of the states lies in shells that aren't named, such as most elements' outer s, or in no orbital, as between the atoms.", "The remaining notes are on the crystal's structure and ground state.", "In a crystal of molecules, the gap in r²SCAN+rVV10 was typically 35 to 45% narrower than by G₀W₀ in our tests."], "caution": "Some of these results are doubtful; see the notes after them.", "structure": {"cell": {"a": 6.326, "b": 7.562, "c": 13.859, "alpha": 95.72, "beta": 93.47, "gamma": 112.64}, "sites": [["C", "2i", 0.007, 0.206, 0.1817], ["C", "2i", 0.0598, 0.3338, 0.099], ["C", "2i", 0.0819, 0.762, 0.5571], ["C", "2i", 0.0768, 0.0072, 0.8601], ["C", "2i", 0.0975, 0.1473, 0.7835], ["C", "2i", 0.1172, 0.8176, 0.465], ["C", "2i", 0.1876, 0.628, 0.7031], ["C", "2i", 0.2298, 0.6922, 0.6038], ["C", "2i", 0.2991, 0.8034, 0.4177], ["C", "2i", 0.3425, 0.0852, 0.8749], ["C", "2i", 0.3554, 0.2583, 0.8208], ["C", "2i", 0.3939, 0.9361, 0.8114], ["C", "2i", 0.4121, 0.6787, 0.5566], ["C", "2i", 0.446, 0.7333, 0.4638], ["H", "2i", -0.014, 0.226, 0.7889], ["H", "2i", -0.011, 0.0317, 0.9218], ["H", "2i", 0.0021, 0.8734, 0.4303], ["H", "2i", 0.0169, 0.5129, 0.6995], ["H", "2i", 0.0618, 0.2292, 0.4068], ["H", "2i", 0.0706, 0.0722, 0.7096], ["H", "2i", 0.2904, 0.199, 0.2401], ["H", "2i", 0.3147, 0.5722, 0.7275], ["H", "2i", 0.3278, 0.8506, 0.3465], ["H", "2i", 0.3853, 0.3856, 0.8728], ["H", "2i", 0.4345, 0.1161, 0.9477], ["H", "2i", 0.4101, 0.2769, 0.5717], ["H", "2i", 0.4796, 0.2984, 0.7673], ["H", "2i", 0.4715, 0.3746, 0.4076], ["O", "2i", 0.1976, 0.2777, 0.2508], ["O", "2i", 0.4129, 0.048, 0.2084], ["N", "2i", 0.196, 0.7842, 0.7766], ["F", "2i", 0.1054, 0.5192, 0.1314], ["F", "2i", 0.1197, 0.7267, 0.9712], ["F", "2i", 0.2429, 0.3285, 0.0562]], "relaxed_in": "r²SCAN+rVV10", "starting_structure": "a measured one from the Crystallography Open Database"}, "values": {"filled_shells": {"C 2p": {"electrons_per_atom": 2.7, "centre_eV": -4.72, "lower_mark_eV": -9.3, "upper_mark_eV": -1.1}, "H 1s": {"electrons_per_atom": 0.7, "centre_eV": -5.43, "lower_mark_eV": -9.9, "upper_mark_eV": -2.3}, "O 2p": {"electrons_per_atom": 4.7, "centre_eV": -3.74, "lower_mark_eV": -8.1, "upper_mark_eV": -1.0}, "N 2p": {"electrons_per_atom": 3.3, "centre_eV": -5.02, "lower_mark_eV": -10.3, "upper_mark_eV": -0.9}, "F 2p": {"electrons_per_atom": 5.1, "centre_eV": -6.25, "lower_mark_eV": -9.7, "upper_mark_eV": -4.6}}, "shares_within_0.3_eV_of_the_valence_band_top_percent": {"C 2p": 93, "O 2p": 3, "N 2p": 2, "H 1s": 1, "the rest": 1}, "shares_within_0.3_eV_of_the_conduction_band_bottom_percent": {"C 2p": 72, "O 2p": 8, "N 2p": 6, "H 1s": 6, "the rest": 9}, "shares_of_the_highest_filled_state_percent": {"C 2p": 98, "O 2p": 1}, "shares_of_the_lowest_empty_state_percent": {"C 2p": 81, "H 1s": 6, "O 2p": 4, "N 2p": 3, "the rest": 7}}, "ground_state": {"method": "r²SCAN+rVV10", "program": "our DFT code", "energy_above_hull_meV_per_atom": 247, "magnetic_order": "none"}, "notes_on_the_results": {"notes": ["What a shell has below the lowest energy that is counted, as in the 2s bands of N, O and F, is left out, so its count can be short. That limit may run through a band here, so the marks and centres of N 2p may depend on it.", "The remaining notes are on the crystal's structure and ground state.", "Its volume ends 6% smaller than in the measured structure from which it began. The calculation leaves out thermal and zero-point expansion."]}, "run_times": {"this_property": ["Our DFT code, r²SCAN+rVV10 single point with density of states (68 atoms, 60 k-points, 320-point k-mesh for the density of states): 3.8 min on 16 vCPUs (Intel Xeon)."]}}